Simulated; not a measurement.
{"formula": "YGaTeO6", "space_group": "P-31c", "property": "band gap under pressure", "method": {"name": "r²SCAN, from cells of slightly less and more volume with the shape and atoms relaxed, at 0 K", "program": "dft", "known_error": "In our tests of r²SCAN on nine mostly stiff crystals without moments, the gap's dE/d ln V was on average 1.0 eV from the measured one and its dE/dP 7 meV per GPa, though a soft crystal's error per GPa can be many times that."}, "notes": ["The slopes leave out spin–orbit coupling, which can change them.", "The remaining notes are on the crystal's structure and ground state.", "The gap in r²SCAN is typically 20 to 30% too narrow, by our tests."], "values": {"gap_slope_with_pressure_meV_per_GPa": 44.7, "gap_slope_with_log_volume_eV": -7.02, "least_direct_gap_slope_with_log_volume_eV": -7.29, "hydrostatic_bulk_modulus_GPa": 157}, "structure": {"cell": {"a": 5.101, "c": 9.781}, "sites": [["Y", "2b", 0, 0, 0], ["Ga", "2c", "1/3", "2/3", 0.25], ["Te", "2d", "2/3", "1/3", 0.25], ["O", "12i", 0.0085, 0.3665, 0.6402]], "relaxed_in": "r²SCAN", "starting_structure": "a calculated one from the Alexandria database"}, "ground_state": {"method": "r²SCAN", "program": "dft", "energy_above_hull_meV_per_atom": 0, "band_gap_eV": 4.17, "band_gap_with_spin_orbit_eV": 4.18, "magnetic_order": "none"}, "notes_on_the_results": {"notes": ["With 2% less and more volume (steps of 0.02 in ln V), and the shape and atoms relaxed, the pressure changes by +3.28 and −3.01 GPa, which is a bulk modulus of 157 GPa. Each 1% of volume changes a by 0.24% and c by 0.52%.", "The r²SCAN gap changes by +142 meV when squeezed and by −139 meV when stretched, so dE/d ln V is −7.02 eV and dE/dP is 44.7 meV per GPa.", "The least direct gap changes by +147 meV when squeezed and by −145 meV when stretched, so its dE/d ln V is −7.29 eV and its dE/dP is 46.4 meV per GPa."]}, "run_times": {"this_property": ["r²SCAN relaxation in a fixed cell, 5 runs (18 atoms, 256 k-points): from 8 s (1 step) to 17 s (4 steps) on 16 vCPUs, summing to 65 s.", "r²SCAN single point with band energies, 3 runs (18 atoms, 48 k-points, bands at 30 k-points): 9 to 15 s each on 4 vCPUs (AMD EPYC), summing to 38 s.", "Together these used 20 vCPU-minutes."]}}